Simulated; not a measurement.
{"formula": "LiAcPt2Sn2", "space_group": "P-3m1", "property": "plasma frequency and Fermi velocity", "method": {"name": "r²SCAN", "program": "The DFT code and BoltzTraP2 26.3.1", "known_error": "In our tests on 28 metals, its plasma frequencies missed the measured ones by 13% in the median and were mostly too high, most of all in the magnets Fe and FeSn, at 1.7 and 2.6 times the measured."}, "notes": ["BoltzTraP2 interpolated the bands from 184 irreducible k-points. The sums over the Fermi surface are at 300 K, without spin–orbit coupling. The plasma frequency is Drude's, unscreened. All electrons are taken to have one mean free path λ, which isn't calculated. Correlations that make electrons heavier are left out."], "values": {"plasma_frequency_eV": 4.93, "rms_fermi_velocity_1e5_m_per_s": 6.22, "resistivity_times_mean_free_path_1e-16_ohm_m2": 14.1, "lowest_plasma_frequency_eV": 2.55, "highest_plasma_frequency_eV": 5.76, "resistivity_times_mean_free_path_along_best_axis_1e-16_ohm_m2": 11.0, "resistivity_times_mean_free_path_along_worst_axis_1e-16_ohm_m2": 33.5}, "structure": {"cell": {"a": 4.597, "c": 7.374}, "sites": [["Li", "1a", 0, 0, 0], ["Ac", "1b", 0, 0, 0.5], ["Pt", "2d", "1/3", "2/3", 0.2077], ["Sn", "2d", "1/3", "2/3", 0.8293]], "relaxed_in": "r²SCAN", "starting_structure": "a calculated one from the Alexandria database"}, "ground_state": {"method": "r²SCAN", "program": "dft", "energy_above_hull_meV_per_atom": 0, "magnetic_order": "none"}, "notes_on_the_results": {"notes": ["The plasma frequency is 5.76 eV in the ab plane and 2.55 along c, with a root mean square of 4.93. On their own k-mesh, these sums have 0.54 states per eV and atom at the Fermi level.", "The resistivity times λ is 11.0 × 10⁻¹⁶ Ω m² in the ab plane and 33.5 along c, with a harmonic mean of 14.1."]}, "run_times": {"this_property": ["r²SCAN single point with band energies, 2 runs (6 atoms, 450 k-points): 24 s (bands at 80 k-points) and 34 s (bands at 184 k-points) on 4 vCPUs (Intel Xeon).", "r²SCAN single point with band energies (6 atoms, 450 k-points, bands at 320 k-points): 17 s on 16 vCPUs (Intel Xeon).", "BoltzTraP2, band interpolation and Boltzmann transport, 2 runs (6 atoms, 5 bands): 6 s (80 irreducible k-points) and 6 s (184 irreducible k-points) on 4 vCPUs (AMD EPYC).", "Together these used 9.2 vCPU-minutes."]}}